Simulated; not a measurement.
{"formula": "LiCa2C3H", "space_group": "P4/mbm", "property": "point defect", "of": {"defect": "H vacancy"}, "method": {"name": "r²SCAN supercell at one k-point, searched from several starting structures in PBEsol, corrected for its size, and set against HSE06's band edges", "program": "VASP 6.6.1, with our DFT code for the band edges and the permittivity, and pydefect 0.10.1 for the correction"}, "notes": ["Charges from +3 to −1 were calculated, in a supercell of 56 atoms whose images lie 9.6 Å apart. There, at one mean-value k-point, away from Γ, VASP relaxed 13 defect structures with PBEsol, and then, with r²SCAN, the best at each charge that the defect held. A relaxation stops, often at its first step in the second functional, once it is predicted to gain under 4 meV more in the first or 8 meV in the second, and that gain is counted. One that runs out of steps may have up to 50 meV left. The size correction (after Kumagai and Oba) uses a static permittivity of 13 to 45 by axis.", "The remaining notes are on the crystal's structure and ground state.", "The gap in r²SCAN is typically 20 to 30% too narrow, by our tests."], "structure": {"cell": {"a": 6.792, "c": 3.75}, "sites": [["Li", "2a", 0, 0, 0], ["Ca", "4h", 0.1815, 0.6815, 0.5], ["C", "2d", 0, 0.5, 0], ["C", "4g", 0.3624, 0.8624, 0], ["H", "2b", 0, 0, 0.5]], "relaxed_in": "r²SCAN", "starting_structure": "a measured one from the Crystallography Open Database"}, "values": {"host_band_gap_eV": 2.0, "stable_charges": [1, 0, -1], "transition_levels": [{"charges": "+1/0", "above_valence_band_eV": 0.45, "below_conduction_band_eV": 1.54}, {"charges": "0/-1", "above_valence_band_eV": 1.35, "below_conduction_band_eV": 0.65}], "formation_energy_with_fermi_level_at_valence_band_top_eV": {"+1": -0.25, "0": 0.2, "-1": 1.55}, "formation_energy_with_fermi_level_in_mid_gap_eV": 0.2, "growth_for_these_energies": {"favours_the_defect": "most", "chemical_potentials_from_elements_at_0_K_eV": {"H": -1.25}, "in_equilibrium_with": ["elemental Li", "solid Ca₂C₃ from our own calculations"]}, "opposite_growth": {"chemical_potentials_from_elements_at_0_K_eV": {"H": -0.71}, "in_equilibrium_with": ["H₂ gas at 1000 K and 1 bar"], "adds_to_formation_energy_eV": 0.54}, "unpaired_electrons": {"+1": 0, "0": 1, "-1": 0}, "capture_of_a_carrier": {"charge_before": -1, "captures": "hole", "zero_phonon_line_eV": 1.35, "relaxation_energy_eV": 0.42, "mean_phonon_energy_meV": 63, "huang_rhys_factor": 6.7, "classical_barrier_to_nonradiative_capture_eV": 0.51, "emission_peak_if_radiative_eV": 0.93, "emission_width_at_300_K_eV": 0.42}}, "ground_state": {"method": "r²SCAN", "program": "our DFT code", "energy_above_hull_meV_per_atom": 0, "magnetic_order": "none"}, "notes_on_the_results": {"notes": ["Aligned by the mean electrostatic potential, HSE06's valence-band top lies 0.23 eV below r²SCAN's, and its conduction-band bottom 0.19 eV above r²SCAN's, whose gap is 1.57 eV with the supercell's settings. Unless it is said below, a deep level stays put while those edges move, so its depth changes by that edge's shift.", "At a charge of +1, its 2 nearest Li (at first 1.87 Å away) move about 0.1 Å outwards. At a charge of 0, with one unpaired electron and 69% of the atoms' spin on four Ca and two Li, its 2 nearest Li (at first 1.87 Å away) move by under 0.05 Å on average. At a charge of −1, its 2 nearest Li (at first 1.87 Å away) move about 0.05 Å inwards.", "At a charge of −1 the defect can capture a hole from the valence-band top, which frees 1.35 eV. The atoms then move, by 1.0 amu^½ Å in mass-weighted distance, and give 0.42 eV to phonons, so the emission peaks at 0.93 eV. Of that relaxation, 0.28 eV is the correction for the cell's size, mostly for the ions' polarisation beyond it. The motion and its forces are only those within the cell. By the forces that set off that motion, the phonons' mean energy is 63 meV, and so the Huang–Rhys factor is 6.7. That makes the band 0.38 eV wide at half its height in the cold, and 0.42 eV at 300 K. The two states' parabolas cross 0.51 eV up, which is the classical barrier to capture without light. Any error in HSE06's gap passes into these energies. Stiff modes rule the phonons' mean energy, so the Huang–Rhys factor is a lower bound. In our tests in GaN, this method's emission peaks were 0.15 to 0.9 eV too low.", "H₂ is taken as no richer than at 1000 K and 1 bar, and all else is at 0 K. With the Fermi level less than 0.25 eV above the valence-band top, or less than 0.44 eV below the conduction-band bottom, its energy is below zero, so it would form until it had pushed the Fermi level back."], "on_the_method": {"known_error": "This sort of defect wasn't checked systematically, but donors' levels deeper than 0.1 eV were 0.4 eV from measured ones on average, and anion vacancies' 0.6 eV; formation energies were 0.5 eV off for Schottky and Frenkel pairs, nearly all in halides, and a like calculation of neutral oxygen vacancies was 0.8 eV off."}}, "run_times": {"this_property": ["Our DFT code, r²SCAN single point (14 atoms, 48 k-points): 9 s on 4 vCPUs (Intel Xeon).", "Our DFT code, HSE06 single point with band energies (14 atoms, 54 k-points, bands at 4 k-points): 40 s on 16 vCPUs (Intel Xeon).", "Our DFT code, r²SCAN single point with band energies (14 atoms, 108 k-points, bands at 4 k-points): 13 s on 4 vCPUs (Intel Xeon).", "Our DFT code, r²SCAN DFPT Γ-point phonons, permittivity and Born charges with their ground state (14 atoms, 80 k-points, further k-points of its own for the field's response): 19 s on 16 vCPUs (AMD EPYC).", "Our DFT code, r²SCAN DFPT Γ-point phonons with their ground state (14 atoms, 350 k-points): 35 s on 16 vCPUs (AMD EPYC).", "pydefect, finite-size charge corrections, 14 runs: 2 to 3 s each on 4 vCPUs (AMD EPYC), summing to 33 s.", "Its runs, timed or not, include those on the perfect crystal, and any on an element, but not those behind its hull of competing phases."]}}